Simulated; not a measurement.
{"formula": "GeSi", "space_group": "F-43m", "property": "point defect", "of": {"defect": "La on Ge's site"}, "method": {"name": "DD-RSH-CAM supercell at one k-point, with the atoms relaxed from where r²SCAN left them after a search in PBEsol, and corrected for its size, with r²SCAN's changes of energy in a larger supercell of 256 atoms", "program": "VASP 6.6.1, with our DFT code for the band gap and the permittivities, our DFT code for the step to the valence-band top, and pydefect 0.10.1 for the correction", "known_error": "This sort of defect wasn't checked systematically, but donors' levels deeper than 0.1 eV were 0.4 eV from measured ones on average, and anion vacancies' 0.2 eV; those tests had no larger supercell and no relaxation in the hybrid. This method failed a later check on impurities of many sorts, though it would have passed without the cases in Ge. It missed 6 of 24 measured levels, and we allowed at most a fifth. With each missed one put at a band edge, it was off by 19% of the gap on average, and a guess of mid-gap by 28%. That leaves out 82 more, which it hadn't settled or hadn't been run for. Of the 17 in hosts other than Ge it missed 3, and was off by 14%, against that guess's 25%. Any check of this hybrid's levels against measurement, here or in the notes, used r²SCAN's step from the supercell's highest filled level to the valence-band top. None was repeated with the hybrid's own step, which is used here. That step is calculated in our DFT code, and is taken to be the same in VASP. None of our checks against measurement used the larger supercell that is used here, or its k-point."}, "notes": ["Where La has a partly filled d or f shell, its levels are less sure, since its starting structures and spins come from semilocal functionals, and a hybrid too can misplace such a shell."], "caution": "Some of these results are doubtful; see the notes after them.", "structure": {"cell": {"a": 5.545}, "sites": [["Ge", "4a", 0, 0, 0], ["Si", "4c", 0.25, 0.25, 0.25]], "relaxed_in": "r²SCAN", "starting_structure": "a calculated one from the Materials Project"}, "values": {"host_band_gap_eV": 1.01, "stable_charges": [1, 0, -1], "transition_levels": [{"charges": "+1/0", "above_valence_band_eV": 0.31, "below_conduction_band_eV": 0.7}, {"charges": "0/-1", "above_valence_band_eV": 0.41, "below_conduction_band_eV": 0.6}]}, "ground_state": {"method": "r²SCAN", "program": "our DFT code", "energy_above_hull_meV_per_atom": 13, "magnetic_order": "none"}, "notes_on_the_results": {"notes": ["Charges from +1 to −2 were calculated, in a supercell of 54 atoms whose images lie 11.8 Å apart. There, at one mean-value k-point, away from Γ, VASP relaxed 14 defect structures with PBEsol, and then, with r²SCAN, the best at each charge that the defect held. A relaxation stops, often at its first step in the second functional, once it is predicted to gain under 4 meV more in the first or 8 meV in the second, and that gain is counted. One that runs out of steps may have up to 50 meV left. The size correction (after Kumagai and Oba) uses a static permittivity of 13.0.", "VASP then relaxed the perfect cell and four of the defect's structures in DD-RSH-CAM, on the same lattice. The perfect cell's atoms hardly moved. The valence-band top is the perfect cell's highest level, moved by DD-RSH-CAM's own step from its k-point to the true top, and the gap of 1.0 eV is DD-RSH-CAM's by our DFT code. The step from the perfect cell's highest filled level to the valence-band top is 0.23 eV, by two DD-RSH-CAM runs in our DFT code on r²SCAN's structures: the perfect supercell at its one k-point, and the crystal's own cell on a k-mesh. Having only one k-point shifts that level, usually downwards through the exact exchange, and counting the step from it cancels that error. DD-RSH-CAM's share of exact exchange falls from 100% at short range to 8% at long range, which is the inverse of the crystal's electronic permittivity, and is half way between at 0.4 Å.", "With r²SCAN, VASP also relaxed the states that come within 1 eV of being stable in a larger supercell, of 256 atoms whose images lie 19.2 Å apart, and corrected them likewise. That changed their energies by +0.99 eV at +1, +0.77 eV at 0, +0.45 eV at −1 and +0.27 eV at −2. That cell is body-centred cubic, and its one k-point, the zone's corner P, at (¼, ¼, ¼), keeps the whole symmetry of a tetrahedral site. The first cell's k-point doesn't, and so it splits degenerate levels, and can lower a defect's energy and distort it falsely. So a distortion that is described here may be partly or wholly false. DD-RSH-CAM wasn't run in that cell, and its energies at those charges are given the same changes. A still larger cell might move a level by up to as much again, either way.", "The structure changes from the first supercell to the larger, by about 0.3 Å at a charge of +1. So that change of energy includes a change of form, which the hybrid may not share, and the levels beside such a charge are less sure.", "As the Fermi level rises through the gap, the defect's charge goes from +1 to 0, then −1. (+1/0) lies 0.31 eV above the valence-band top and 0.70 eV below the conduction-band bottom. (0/−1) lies 0.41 eV above the valence-band top and 0.60 eV below the conduction-band bottom.", "At a charge of −1, it has 4 Si at 2.79 to 3.00 Å and 2 Ge at 3.09 to 3.22 Å, where Ge had 4 Si at 2.40 Å, and lies 1.2 Å off the site, and one Si atom has moved 1.6 Å away from the defect's site. At a charge of 0, with one unpaired electron and 59% of the atoms' spin on two Si, two Ge and one La, it has 4 Si at 2.80 to 3.00 Å and 2 Ge at 3.20 Å, where Ge had 4 Si at 2.40 Å, and lies 1.2 Å off the site, and one Si atom has moved 1.4 Å away from the defect's site. At a charge of +1, it has 4 Si at 2.79 to 3.02 Å and 4 Ge at 3.22 to 3.38 Å, where Ge had 4 Si at 2.40 Å, and lies 1.2 Å off the site, and one Si atom has moved 1.2 Å away from the defect's site.", "The defect's own relaxation in DD-RSH-CAM gained 0.02 eV at +1, 0.01 eV at 0, 0.02 eV at −1 and 0.02 eV at −2.", "No figures are given for its capture of an electron at a charge of 0, since the atoms' relaxation between the two charges was calculated only in the first supercell, whose k-point can distort them falsely.", "At a charge of +1 and 0 the larger supercell changed the energy by far more than is usual, which may come from the first cell's k-point or from a change of structure, so the energies and levels there are less sure. Only the nearest neighbours are listed, so longer bonds may be left out.", "The charge 0 is stable by only 0.05 eV, which is within this method's error, so it may not be stable at all.", "Another form of this crystal is 5 meV per atom lower, so this one may be unstable to a distortion that this supercell can't hold.", "The remaining notes are on the crystal's structure and ground state.", "At its size, the gap in r²SCAN is typically 20 to 40% too narrow, by our tests, and can be under half the real one."]}, "run_times": {"this_property": ["Our DFT code, r²SCAN DFPT permittivity and Born charges with their ground state (2 atoms, 7×7×7 k-mesh, 10×10×10 k-mesh for the density and further k-points of its own for the field's response): 20 s on 4 vCPUs (Intel Xeon Platinum 8488C).", "Our DFT code, RPA@r²SCAN dielectric matrix at one q-point with its ground state (2 atoms, 2×2×2 k-mesh, 383 empty bands, 150 eV screening cutoff): 2 s on 4 vCPUs (AMD EPYC).", "Our DFT code, DD-RSH-CAM single point (2 atoms, 7×7×7 k-mesh): 4 s on 16 vCPUs (AMD EPYC).", "Our DFT code, DD-RSH-CAM's screened stand-in single point with band energies (2 atoms, 7×7×7 k-mesh, bands at 3 k-points): 7 s on 16 vCPUs (AMD EPYC).", "Our DFT code, r²SCAN single point (2 atoms, 6×6×6 k-mesh): 2 s on 4 vCPUs (AMD EPYC 9R05).", "Our DFT code, HSE06 single point with band energies (2 atoms, 7×7×7 k-mesh, bands at 3 k-points): 6 s on 16 vCPUs (AMD EPYC).", "Our DFT code, r²SCAN single point with band energies (2 atoms, 432 k-points, bands at 4 k-points): 3 s on 4 vCPUs (Intel Xeon 6975P-C).", "Our DFT code, r²SCAN DFPT Γ-point phonons, permittivity and Born charges with their ground state (2 atoms, 7×7×7 k-mesh, 10×10×10 k-mesh for the density and further k-points of its own for the field's response): 12 s on 4 vCPUs (Intel Xeon 6975P-C).", "pydefect, finite-size charge corrections, 21 runs: 2 to 3 s each on 4 vCPUs, summing to 47 s.", "Our DFT code, DD-RSH-CAM single point of the perfect supercell for the step to the valence-band top (54 atoms, 1 k-point): 11 s on 16 vCPUs (Intel Xeon).", "Our DFT code, DD-RSH-CAM single point with band edges for the step to the valence-band top (2 atoms, 576 k-points): 10 s on 16 vCPUs (Intel Xeon).", "Its runs, timed or not, include those on the perfect crystal, and the semilocal search for the defect's structures."]}}